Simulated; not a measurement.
{"property": "capture of carriers at a defect's level", "host": "β-Ga₂O₃", "formula": "Ga2O3", "space_group": "C2/m", "defect": "Fe on a site of Ga next to Ge on a site of Ga", "symbol": "Fe_Ga–Ge_Ga", "level": "(+2/+1)", "lies_on": "site 1 of Ga's 2 kinds (4 O at a mean 1.84 Å in the crystal) and site 2 of Ga's 2 kinds (6 O at a mean 2.00 Å in the crystal)", "series": ["Capture at the levels of Fe_Ga–Ge_Ga in β-Ga₂O₃", "Capture at the (+2/+1) level of Fe_Ga in β-Ga₂O₃, alone and with a neighbouring defect", "Capture at the (+2/+1) level of Ge_Ga in β-Ga₂O₃, alone and with a neighbouring defect"], "method": "Every value is calculated by DFT, and not measured, in our plane-wave PAW DFT code. Each is under its method's name: the screened hybrid HSE06; DD-r²SCAN, which is r²SCAN with a share of 1/ε∞ = 0.265 of unscreened exact exchange; the middle-range hybrid HISS; or plain r²SCAN, whose gap is too narrow. The cell has 170 sites, on r²SCAN's lattice, with one mean-value k-point and smooth cutoffs centred on 510 eV (HSE06 and HISS) and 540 eV (DD-r²SCAN and r²SCAN). Each charge's start came from a search of many sites, shapes and spins in r²SCAN and HSE06, on an earlier build. HSE06 relaxed those starts. To find two states that a downhill path joins, one charge's structure is then given the other charge and relaxed. Each method relaxed both states at those spins, and followed each along the line through the minima, with closed shells kept unpolarised. Lower electronic states were searched for at both minima's structures, and not at the other points. The points take a looser SCF tolerance than the default, which moved a test's energy by under 0.2 meV. Where the carrier leaves its orbital on the defect, the difference of the two curves is extended as a straight line. Levels have Kumagai and Oba's correction (Phys. Rev. B 89, 195205), and count from that method's own band edges. The ions beyond the cell are added, as a second vibration that a point charge displaces, to the relaxation energies, Huang–Rhys factors, light, barriers and cross-sections. Cross-sections follow Alkauskas, Yan and Van de Walle (Phys. Rev. B 90, 075202), on each method's anharmonic curves. All take HSE06's electron–phonon coupling with the bands within 26 meV of the edge, uncorrected for the cell's charge, and a point charge's Sommerfeld factor at HSE06's harmonic mean mass. That analysis is by our own code. There is no spin–orbit coupling, dispersion term, vibrational entropy or narrowing of the gap by vibrations.", "lab_check": {"result": "This kind missed most of the marks that were set before it was compared with measurements. Only its levels passed. The figures are HSE06's, mostly for Si, Ge and GaN, and no gate oxide or silicon nitride was checked.", "levels": "Passed in HSE06 and DD-r²SCAN, and missed in the other two. 55 of 57 were found, and missed by 0.13 eV on average (10% of the gap), and by up to 0.67. DD-r²SCAN's missed by 0.13, HISS's by 0.18 and r²SCAN's by 0.28. Differences within a host missed by 0.14 eV, which is 90% of their mean size, though those over 0.2 eV had the right sign in 93% of pairs. The only three in oxides (Ga₂O₃ and ZnO) were all about 0.4 eV too shallow (34 to 71% of their depth). HSE06's gaps of GaN and AlN are 8% too narrow, and the other hybrids' 5 to 16% too wide. Oxides' gaps may be further off.", "relaxation_energies": "Missed. 20 were too large by 0.17 eV on average (53% of the measured mean), as an offset and not a factor, and the other hybrids' were larger still. In GaN about 0.07 eV of that comes from how the measured ones are defined. Changes within a host were good to 28%, and those over 0.1 eV had the right sign in 96% of pairs. Ten phonon energies were 37% too low, largely as they leave out the ions beyond the cell.", "light": "Missed. All 16 energies were too low, by 0.45 eV on average (17%; DD-r²SCAN's missed by 12% and HISS's by 11%) and by up to 1.3 in ZnO, though changes over 0.2 eV within a host all had the right sign. Ten widths in GaN were within 11% on average, but their order was unreliable.", "cross_sections": "Missed badly. 30 of 44 got a value. The 16 that release under three times their relaxation energy were off by a median factor of 10, and by up to 10⁵. The other 14 were off by a median factor of about 6,000, and by up to 10¹⁰ or more, nearly all too low, as were all 7 at attractive centres.", "barriers": "Missed. The cross-sections' own had a value for only 11, which missed by 0.02 eV on average, or as much as their size. Of the 16 classical barriers on the curves, 8 were under 0.1 eV, and the rest were 0.12 to 2.3 eV. So a high barrier or a small cross-section here doesn't show that the real capture is slow."}, "known_error": "A random sample, of 69 levels of 25 defects, was repeated in HSE06 in a cell about twice as large, at one k-point. In gaps over 2 eV the levels moved by 0.3% of the gap on average, the relaxation energies by 1.5% of their mean and the barriers by 5% of theirs. In narrower gaps those were 1.3%, 7% and 27%, the last mostly in a few cases. Cross-sections typically moved under twofold, but at worst by over 10⁵ (in Ge). By the later, fuller set of those repeats, about one in nine distances between the minima, and one in seven Huang–Rhys factors, moved by 10% or more. Searching 26 crossings in all coordinates changed their barriers by about 20% of their mean, and lowered 5 by over 0.1 eV. In a small cell, VASP's HSE06 repeated 172 sums of the two relaxation energies to 0.3% of their mean in the wider gaps, and to 0.5% in the narrower. In one more it ended in another electronic state, and was 55% higher. A barrier that rests on an extended curve is rough. Searching 61 defects again, with three times the random moves, found a lower state at 7 of their 183 stable charges (4%).", "definitions": "Q is the mass-weighted distance along the straight line from the higher charge's minimum (x = 0) to the lower's (x = 1). A charge's relaxation energy is its energy at the other's structure above its own minimum. Its phonon energy is from the cell's curvature along Q about that minimum, and its Huang–Rhys factor counts the phonons in its relaxation. A barrier on the curves is the least classical energy at which the two states meet, with the carrier at its band's edge. Tunnelling or a crossing off the line can make a real activation energy far lower, and a repulsive centre's field adds to it. Marcus's is (released − λ)²/4λ, for the mean relaxation energy λ, where the two are within twofold. A capture is inverted if it releases more than the final charge's relaxation energy. Light's energies are vertical ones, between the level and that band's edge. They're given where they lie in the gap and both charges keep the carrier on the defect, and don't show that it glows. A width is at half height, for a Gaussian. It takes one vibration along the line for all those in the cell, and so is narrower than they would give wherever soft and stiff ones both take part. A cross-section is for direct capture by many phonons alone, into one final structure, and is the coefficient over √(3kT/m), with the density-of-states mass. It leaves out capture through excited or hydrogen-like states, other vibrations, Auger capture and light, so a real one can be far larger. The carrier is taken to be in its band, though many oxides trap holes by themselves. A host's atom between the sites, with an empty site beside it, has sometimes just swung aside by about 1 Å, with its bonds whole. A small v is a vacancy.", "notes_with_values_in_HSE06_unless_they_name_another_method": ["In this host HSE06 traps a hole with no defect, about 0.24 eV from its band's edge. So a defect binds one only by as much as its level is deeper than that.", "Some of these results are doubtful; see the notes after them."], "band_gap_eV": {"HSE06": 4.21, "DD-r²SCAN": 5.54, "HISS": 5.39, "r²SCAN": 3.02}, "level_above_valence_band_eV": {"HSE06": 0.37, "DD-r²SCAN": 0.61, "HISS": 0.52, "r²SCAN": 0.22}, "distance_between_the_minima_u½Å": {"HSE06": 2.07, "DD-r²SCAN": 2.07, "HISS": 2.22, "r²SCAN": 1.93}, "longest_move_of_an_atom_Å": {"HSE06": 0.15, "DD-r²SCAN": 0.14, "HISS": 0.15, "r²SCAN": 0.15}, "part_of_each_relaxation_energy_from_ions_beyond_the_cell_eV": 0.3, "states": [{"charge": 2, "net_spin_μB": 4, "structure_in_HSE06": "One Fe lies on a 6-fold site of Ga, with 6 O at 1.83 to 2.26 Å. One Ge lies on a 4-fold site of Ga, with 4 O at 1.75 to 1.77 Å. Those two atoms are 3.53 Å apart.", "relaxation_is_a_rough_one_from_an_extended_curve_in": "r²SCAN", "relaxation_energy_eV": {"HSE06": 0.94, "DD-r²SCAN": 0.91, "HISS": 1.04, "r²SCAN": 0.84}, "phonon_energy_meV": {"HSE06": 39, "DD-r²SCAN": 38, "HISS": 39, "r²SCAN": 39}, "Huang_Rhys_factor": {"HSE06": 20.0, "DD-r²SCAN": 20.0, "HISS": 23.0, "r²SCAN": 18.0}}, {"charge": 1, "net_spin_μB": 5, "structure_in_HSE06": "One Fe lies on a 6-fold site of Ga, with 6 O at 1.93 to 2.22 Å. One Ge lies on a 4-fold site of Ga, with 4 O at 1.75 to 1.77 Å. Those two atoms are 3.51 Å apart.", "relaxation_energy_eV": {"HSE06": 1.18, "DD-r²SCAN": 1.17, "HISS": 1.31, "r²SCAN": 1.05}, "phonon_energy_meV": {"HSE06": 40, "DD-r²SCAN": 40, "HISS": 40, "r²SCAN": 40}, "Huang_Rhys_factor": {"HSE06": 26.0, "DD-r²SCAN": 25.0, "HISS": 29.0, "r²SCAN": 23.0}}], "electron_capture": {"reaction": "Fe_Ga–Ge_Ga(+2) + e⁻ → Fe_Ga–Ge_Ga(+1)", "centre": "attractive", "energy_released_eV": {"HSE06": 3.83, "DD-r²SCAN": 4.93, "HISS": 4.87, "r²SCAN": 2.8}, "Marcus's_barrier_eV": {"HSE06": 1.82, "DD-r²SCAN": "over 2.5", "HISS": "over 2.5", "r²SCAN": 0.91}, "emitted_light_eV": {"HSE06": 2.65, "DD-r²SCAN": 3.76, "HISS": 3.56, "r²SCAN": 1.75}, "its_width_at_0_K_eV": {"HSE06": 0.61, "DD-r²SCAN": 0.61, "HISS": 0.63, "r²SCAN": 0.57}, "doubts_on_the_cross_section": "In HSE06 the capture releases over three times its relaxation energy, where one vibration gives far too little, and other routes usually take over. The coupling along the line is very weak, as it is where symmetry forbids it, so other vibrations, or a band just past the edge, may carry the capture. An attractive centre often captures much faster through its hydrogen-like states.", "direct_multiphonon_cross_section_at_300_K_cm²": {"HSE06": "under 1e-24", "DD-r²SCAN": "under 1e-24", "HISS": "under 1e-24", "r²SCAN": "under 1e-24"}, "in_HSE06": {"coupling_eV_per_u½Å": 0.0001, "coupling_taken_at": "Fe_Ga–Ge_Ga(+1)", "Sommerfeld_factor_at_300_K": 15.0}}, "hole_capture": {"reaction": "Fe_Ga–Ge_Ga(+1) + h⁺ → Fe_Ga–Ge_Ga(+2)", "centre": "repulsive", "energy_released_eV": {"HSE06": 0.37, "DD-r²SCAN": 0.61, "HISS": 0.52, "r²SCAN": 0.22}, "barrier_on_the_curves_eV": {"DD-r²SCAN": 0.03, "HISS": 0.08}, "Marcus's_barrier_eV": {"HSE06": 0.11, "DD-r²SCAN": 0.04, "HISS": 0.09, "r²SCAN": 0.14}, "absorbed_light_that_frees_the_carrier_eV": {"HSE06": 1.55, "DD-r²SCAN": 1.78, "HISS": 1.83, "r²SCAN": 1.27}, "doubts_on_the_cross_section": "With the coupling at Fe_Ga–Ge_Ga(+1) instead, HSE06 gives 1.3e-20 cm². A point charge overstates the repulsion of so heavy or weakly screened a carrier.", "direct_multiphonon_cross_section_at_300_K_cm²": {"HSE06": 1e-21, "DD-r²SCAN": 1.6e-20, "HISS": 2.7e-21, "r²SCAN": 2.8e-22}, "its_range_among_the_hybrids_in_decades": 1.2, "in_HSE06": {"coupling_eV_per_u½Å": 0.013, "coupling_taken_at": "Fe_Ga–Ge_Ga(+2)", "Sommerfeld_factor_at_300_K": 1.4e-05, "coefficient_at_300_K_cm³_per_s": 6.2e-15, "cross_section_cm²": {"150 K": 1.2e-23, "450 K": 9.8e-21}, "its_activation_energy_near_300_K_eV": 0.16}}, "agreement_between_methods": {"the_level_lies": {"in the gap's lower half": "HSE06, DD-r²SCAN, HISS and r²SCAN"}, "the_lower_barrier_on_the_curves_is": {"the hole's": "HSE06, DD-r²SCAN, HISS and r²SCAN"}, "the_electron's_capture_is": {"inverted": "HSE06, DD-r²SCAN, HISS and r²SCAN"}, "the_hole's_capture_is": {"not inverted": "HSE06, DD-r²SCAN, HISS and r²SCAN"}, "range_of_λ_among_the_hybrids_as_percent_of_its_mean": 12}, "atoms_in_HSE06": {"orbital_that_takes_the_carrier": "By Löwdin's projections at x = 0.5 and one k-point, which can make like atoms differ, it has 27% on Fe1 (mostly d), 17% on O7 (mostly p), 17% on O5 (mostly p), 13% on O9 (mostly p) and 12% on O6 (mostly p), and 2% on the half of the atoms that is furthest from the defect.", "bonds_and_near_distances_that_change_most_Å_from_+2_to_+1": ["O9–Fe1 1.949 → 2.102", "O7–Fe1 1.901 → 2.046", "Ga1–O9 2.203 → 2.086", "O5–Fe1 1.832 → 1.949", "O7–Ga3 2.170 → 2.055", "Ga2–O5 2.042 → 1.932"], "columns": "atom | place at x = 0, in Å from the defect's middle | move to x = 1, in Å | moments at x = 0 and 1, in μB | Bader charges likewise", "nearest_atoms": ["Fe1 | 0.76 -0.80 -1.38 | -0.01 0.02 -0.03 | 3.53 4.23 | 2.04 1.97", "Ge1 | -0.76 0.80 1.38 | 0.01 -0.03 -0.02 | 0.00 0.01 | 2.52 2.52", "O1 | -0.30 0.78 3.07 | 0.00 -0.01 -0.01 | 0.00 0.00 | -1.32 -1.33", "O2 | -1.70 2.25 1.09 | 0.01 -0.02 -0.01 | 0.00 0.00 | -1.32 -1.32", "O3 | -1.68 -0.66 1.06 | 0.00 -0.03 0.01 | 0.00 0.00 | -1.32 -1.33", "O4 | 0.54 0.82 0.17 | 0.00 -0.04 -0.03 | 0.06 0.05 | -1.33 -1.34", "O5 | 1.02 0.67 -2.44 | 0.05 0.12 -0.07 | 0.06 0.14 | -1.18 -1.32", "O6 | -1.09 -0.76 -1.66 | -0.10 0.01 -0.02 | 0.06 0.11 | -1.22 -1.32", "O7 | 2.55 -0.72 -0.75 | 0.10 0.00 0.09 | -0.02 0.09 | -1.22 -1.34", "O8 | 1.09 -2.30 -2.55 | 0.01 0.00 0.01 | 0.21 0.15 | -1.27 -1.31", "O9 | 0.58 -2.17 0.00 | 0.01 -0.12 0.05 | 0.00 0.08 | -1.25 -1.34", "Ga1 | 0.77 -3.85 -1.41 | -0.02 0.04 0.05 | 0.01 0.01 | 2.05 2.05", "Ga2 | 0.74 2.34 -1.31 | 0.01 -0.01 -0.08 | 0.01 0.01 | 2.06 2.05", "Ga3 | 2.49 0.81 0.78 | 0.02 -0.04 -0.04 | 0.00 0.01 | 2.05 2.06"]}, "curves_in_HSE06": {"columns": "x | Q in u½Å | the cell's energy in eV above its own minimum, of Fe_Ga–Ge_Ga(+2) | of Fe_Ga–Ge_Ga(+1). Brackets mark a point that the curve leaves out, as one charge's electrons are changing their state there or before it, and a dash one that wasn't obtained.", "points": ["-1.62 | -3.35 | 2.631 | (6.517)", "-1.23 | -2.55 | 1.426 | 4.906", "-0.84 | -1.74 | 0.624 | 3.221", "-0.44 | -0.91 | 0.159 | 1.894", "0.00 | 0.00 | 0.000 | 0.885", "0.25 | 0.52 | 0.046 | 0.488", "0.50 | 1.04 | 0.177 | 0.213", "0.75 | 1.55 | 0.382 | 0.052", "1.00 | 2.07 | 0.640 | 0.000", "1.41 | 2.91 | (0.867) | 0.134", "1.87 | 3.86 | – | 0.592", "2.34 | 4.85 | – | 1.395", "2.84 | 5.88 | – | 2.597"]}, "host_crystal": {"primitive_cell_Å": ["0.0000 3.0398 0.0000", "-1.3888 0.0000 5.6410", "6.1283 -1.5199 0.0022"], "supercell_matrix": [[-2, -2, -1], [-4, 1, 0], [1, -1, -2]], "nearest_image_Å": 12.6, "means_over_directions_in_r²SCAN": {"optical_permittivity": 3.78, "static_permittivity": 11.0, "mean_longitudinal_optical_phonon_meV": 80}, "masses_of_one_band_and_valley_in_HSE06": {"electron": {"density_of_states": 0.27, "harmonic_mean": 0.27}, "hole": {"density_of_states": 3.7, "harmonic_mean": 3.6}}}, "notes_on_the_results": {"notes_with_values_in_HSE06_unless_they_name_another_method": ["In the search for starts this pair at +2 lay above its separated parts at every Fermi level, so there it isn't bound, and would last only while they can't move."]}, "run_times": ["HSE06 relaxation and search for lower electronic states in our DFT code, 3 runs (170 atoms): 33 to 37 s each on one H100.", "HSE06 in our DFT code: both charges' relaxations, the points of both curves, and the searches for lower electronic states (170 atoms): 278 s on one H100.", "HSE06 relaxation of the perfect supercell, and band edges in the primitive cell, in our DFT code (170 atoms): 19 s on one H200.", "HSE06 electron–phonon couplings with the band edges in our DFT code (170 atoms): 222 s on one H100.", "DD-r²SCAN in our DFT code: both charges' relaxations, the points of both curves, and the searches for lower electronic states (170 atoms): 384 s on one H100.", "DD-r²SCAN relaxation of the perfect supercell, and band edges in the primitive cell, in our DFT code (170 atoms): 17 s on one H200.", "HISS in our DFT code: both charges' relaxations, the points of both curves, and the searches for lower electronic states (170 atoms): 331 s on one H100.", "HISS relaxation of the perfect supercell, and band edges in the primitive cell, in our DFT code (170 atoms): 51 s on one H200.", "r²SCAN in our DFT code: both charges' relaxations, the points of both curves, and the searches for lower electronic states (170 atoms): 1,476 s on 32 vCPUs (Intel Xeon 6975P-C).", "r²SCAN relaxation of the perfect supercell, and band edges in the primitive cell, in our DFT code (170 atoms): 20 s on 32 vCPUs (AMD EPYC)."]}